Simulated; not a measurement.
{"formula": "Sn2P2S6", "space_group": "Pc", "property": "the gap and the moments in a hybrid functional", "method": {"name": "a hybrid functional, starting from the crystal as relaxed in r²SCAN", "program": "dft", "settings": {"hybrid": "r2SCANh"}, "run_in": "r²SCANh", "as_run": ["The DFT code calculated the crystal as relaxed in r²SCAN, with no atom moved, in r²SCANh, which has 10% exact exchange at every range, with the rest of exchange and correlation from r²SCAN."], "in_general": "Bands and any moments are made self-consistent in the hybrid from the ground state's magnetic order, with atoms held and without spin–orbit coupling. The less a crystal screens, the more exact exchange it needs. In our tests against 125 nonmagnetic solids' measured gaps, HSE06 was mostly nearer where PBE0 gave under 5 eV, which averaged 0.5 too wide. PBE0 was nearer above. Beyond 6.5 eV both fell short. The DFT code gives the levels and the moments, and our own scripts find the band edges among them."}, "notes": ["The DFT code calculated the crystal as relaxed in r²SCAN, with no atom moved, in r²SCANh, which has 10% exact exchange at every range, with the rest of exchange and correlation from r²SCAN."], "values": {"band_gap_by_r²SCANh_in_eV": 2.89}, "structure": {"cell": {"a": 6.601, "b": 7.577, "c": 11.885, "beta": 123.88}, "sites": [["Sn", "2a", 0, 0.1042, 0], ["Sn", "2a", 0.4599, 0.3623, 0.5175], ["P", "2a", 0.08, 0.3628, 0.6414], ["P", "2a", 0.3289, 0.1435, 0.7708], ["S", "2a", 0.101, 0.0527, 0.2494], ["S", "2a", 0.3121, 0.4507, 0.1524], ["S", "2a", 0.4889, 0.0681, 0.6723], ["S", "2a", 0.5569, 0.2309, 0.9612], ["S", "2a", 0.8575, 0.2513, 0.4562], ["S", "2a", 0.905, 0.4525, 0.726]], "relaxed_in": "r²SCAN", "starting_structure": "a measured one from the Crystallography Open Database"}, "notes_on_the_results": {"notes": ["Band gap (r²SCANh): 2.89 eV, indirect, from a point near k = (0.06, 0.29, −0.07) to a point near k = (0.5, 0.21, −1). The least direct gap is 2.97 eV, at the zone-boundary point k = (0.5, 0, −1). r²SCAN's own gap is 2.38 eV, and its least direct gap is 2.45 eV. Here k is in the reciprocal axes of the conventional cell."]}, "run_times": {"this_calculation": ["r²SCANh single point with band energies (20 atoms, 24 k-points, bands at 9 k-points): 70 s on 32 vCPUs (Intel Xeon)."]}}